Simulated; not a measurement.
{"formula": "Ag2In2SnS6", "space_group": "C2/m", "property": "relaxed structure and formation energy", "method": {"name": "r²SCAN", "program": "dft", "known_error": "On compounds other than oxides and halides in our tests, it missed measured formation enthalpies by 0.06 eV per atom and volumes by 1.6% on average. Its competing phases and elements may have used any of our builds. Put on one zero, their energies agreed within 0.13 meV per atom in nine of ten, but about one magnetic run in fifty ended in another state."}, "notes": ["A learned potential took the relaxation's first steps, and DFT finished it. No distortion of lower symmetry was looked for, except any that an order of spins or orbitals brings, so the crystal may be unstable against one.", "The values with spin–orbit coupling rest on a further run, with no atom moved. All the others leave it out.", "The hull is built from a list of measured and predicted phases of these elements, in the same method. Most of those were relaxed by a learned potential and then loosely by DFT, which in a few left the potential's cell as it was.", "In our tests the cohesive energies of 22 transition metals missed by 0.4 eV per atom on average, and a compound carries its elements' errors in proportion.", "A label such as S1 counts that element's sites, in the structure's order.", "Our list of phases has no other structure of this formula, so none was compared.", "r²SCAN puts Cu's and Ag's filled d levels too high, so such a compound's gap is typically 0.6 to 1.1 eV too narrow, and can close."], "values": {"formation_energy_eV_per_atom": -0.531, "energy_above_hull_meV_per_atom": 36, "cohesive_energy_eV_per_atom": 3.4, "band_gap_eV": 1.03, "gap_is_direct": false, "least_direct_gap_eV": 1.32, "density_g_per_cm3": 5.21, "volume_Å3_per_atom": 21.93, "magnetic_order": "none", "formation_energy_with_spin_orbit_eV_per_atom": -0.528, "band_gap_with_spin_orbit_eV": 1.02, "least_direct_gap_with_spin_orbit_eV": 1.31, "dimensions_of_bonding": 3, "is_polar": false, "nearest_neighbours_Å": {"Ag–S": 2.54, "Sn–S": 2.57, "In–S": 2.6}, "neighbours": {"Ag": "6 S (2 at 2.54, 2 at 2.85 and 2 at 3.11 Å, the nearest two 173° apart) [AgS₆ octahedron, uneven bonds, angles 78 to 107°]", "In": "6 S (2 at 2.60, 2 at 2.63 and 2 at 2.71 Å) [InS₆ octahedron, angles 86 to 93°]", "Sn": "6 S (2 at 2.57 and 4 at 2.59 Å) [SnS₆ octahedron]", "S1": "1 Sn at 2.57 Å, 2 In at 2.63 Å and 2 Ag at 2.85 Å", "S2": "2 Ag at 2.54 and 3.11 Å, 1 Sn at 2.59 Å and 2 In at 2.60 and 2.71 Å"}, "shortest_distances_of_other_pairs_Å": {"Ag–Ag": 3.39, "In–Sn": 3.73, "In–In": 3.76, "Ag–Sn": 3.77, "Ag–In": 3.94}, "lowest_mixture_of_other_formulas": [{"formula": "AgInSnS4", "space_group": "Imma", "share_of_atoms": 0.636, "formation_energy_eV_per_atom": -0.561, "structure_is_from": "the Materials Project"}, {"formula": "AgInS2", "space_group": "I-42d", "share_of_atoms": 0.364, "formation_energy_eV_per_atom": -0.576, "structure_is_from": "the Materials Project"}], "energy_above_that_mixture_meV_per_atom": 36}, "structure": {"cell": {"a": 6.552, "b": 11.234, "c": 6.739, "beta": 103.41}, "sites": [["Ag", "4g", 0, 0.1507, 0], ["In", "4h", 0, 0.3324, 0.5], ["Sn", "2c", 0, 0, 0.5], ["S", "4i", 0.2732, 0, 0.2817], ["S", "8j", 0.2089, 0.1655, 0.7274]], "relaxed_in": "r²SCAN", "before_relaxation": {"source": "a calculated one from the Alexandria database", "space_group": "C2/m", "cell": {"a": 6.625, "b": 11.308, "c": 6.818, "beta": 101.28}, "sites": [["Ag", "4g", 0, 0.1458, 0], ["In", "4h", 0, 0.3333, 0.5], ["Sn", "2c", 0, 0, 0.5], ["S", "4i", 0.2811, 0, 0.2841], ["S", "8j", 0.1982, 0.1657, 0.7242]]}}, "notes_on_the_results": {"notes": ["Through its 6 S, Ag shares edges with 3 Ag, 4 In and 2 Sn, and corners with 4 In and 2 Sn. Through its 6 S, In shares edges with 4 Ag, 3 In and 3 Sn, and corners with 4 Ag. Through its 6 S, Sn shares edges with 4 Ag and 6 In, and corners with 4 Ag.", "The formation energy is relative to fcc Ag, tetragonal In, grey Sn and orthorhombic S₈.", "No moments survive from a start with parallel spins.", "The band gap is indirect, from a point near k = (0.28, 0.54, 0.18) to a point near k = (0.52, 0.45, −0.43). The least direct gap lies at a point near k = (0.07, 1, 0.03). Here k is in the reciprocal axes of the conventional cell."]}, "run_times": {"relaxation_and_ground_state": ["The learned potential PET-MAD, first guess at the structure, which DFT may not use (11 atoms): 11 s on 4 vCPUs (Intel Xeon).", "r²SCAN single point, 3 runs (11 atoms): from 8 s (3×3×3 k-mesh) to 19 s (192 k-points) on 4 vCPUs (AMD EPYC), summing to 42 s.", "r²SCAN relaxation (11 atoms, 36 k-points, 8 steps): 21 s on 4 vCPUs (AMD EPYC).", "r²SCAN single point with band energies (11 atoms, 36 k-points, bands at 101 k-points): 15 s on 16 vCPUs (AMD EPYC).", "r²SCAN single point with band energies, 3 runs (11 atoms, 36 k-points): from 9 s (bands at 15 k-points) to 17 s (bands at 65 k-points) on 4 vCPUs (AMD EPYC), summing to 42 s.", "r²SCAN+SOC single point with band energies (11 atoms, 3×3×3 k-mesh, bands at 15 k-points): 13 s on 16 vCPUs (AMD EPYC).", "Together these used 15 vCPU-minutes."]}}